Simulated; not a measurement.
{"material": "amorphous Hf₅₇Ta₂₉Zr₁₄ oxide", "family": "optical oxide films and glasses", "design": {"base": "Hf", "second": "Ta", "second_percent": 29, "third": "Zr", "third_percent": 14, "fourth": null, "fourth_percent": 0}, "nominal_atomic_percent": {"Hf": 18.12, "O": 68.2, "Ta": 9.22, "Zr": 4.45}, "method": "One cell of this glass, which learned potentials quenched from the melt and DFT then relaxed. One cell's values scatter about the glass's. Springs kept the hot anions from pairing. So fast a quench leaves more disorder than a real glass has, and the composition may really crystallise or unmix. VASP then calculated the cells in r²SCAN+rVV10 at one k-point, without spin. A cell counts as relaxed if no force is over 0.15 eV/Å. A learned potential proposes how the ions follow a strain or a field, and directions in which it slides are pinned. That can leave one cell's modulus a fifth too high. The moduli are Voigt's averages, an upper bound. Neighbours are counted within 1.32 times the cation's usual distance to its three nearest anions, and their means are over the cations. The mean bond length averages each kind of bond's median. The formation energy is from the elements' crystals and molecules, whose runs had their own cutoff and k-meshes, with no correction. The electrons' responses are plain r²SCAN's. The spectrum is of independent electrons on a finer mesh, with the empty bands raised by HSE06's shift. Tauc's line is fitted where α is 30,000 to 200,000 per cm, and no gap is given where it ends well below the cells' lowest transitions. The index is at 633 nm, from ε∞ in a finite field, with that spectrum's dispersion.", "check_against_measurements": {"summary": "Against measurements on dense films and bulk glasses of oxides and oxynitrides, this method's mean error, and its root-mean-square error in a change, were: density 1% low and 5% (45 cases); Young's modulus 18% low and 21% (29 cases); index 1% high and 3% (34 cases); dielectric constant κ 3% low and 37% (76 cases); Tauc gap 13% low and 23% (31 cases, and 1 with no value). Over amorphous materials of all sorts, they were 1% high and 2% for 50 bond lengths, and 1% high and 13% for 53 coordination numbers. No formation energy or thermal conductivity was compared.", "properties": {"density": {"bar": "met", "least_change_taken_as_resolved": "12%"}, "Young's modulus": {"bar": "missed, with an error in a change of 21% (23% among films), against a bar of 11% and 64% for predicting no change", "least_change_taken_as_resolved": "26%"}, "refractive index": {"bar": "missed, with an error in a change of 4.1% among films, against a bar of 3.5% and 19% for predicting no change", "least_change_taken_as_resolved": "7%"}, "dielectric constant κ": {"bar": "missed, with an error in a change of 37% (45% among films), against a bar of 15% and 90% for predicting no change", "least_change_taken_as_resolved": "57%"}, "Tauc gap": {"bar": "missed, with an error in a change of 23%, against a bar of 9% and 39% for predicting no change", "least_change_taken_as_resolved": "26%"}, "mean bond length": {"bar": "missed, with an error in a change of 2.7% among films, against a bar of 2% and 22% for predicting no change", "least_change_taken_as_resolved": "4%"}, "mean coordination number": {"bar": "missed, with an error in a change of 13% (15% among films), against a bar of 10% and 69% for predicting no change", "least_change_taken_as_resolved": "17%"}}}, "atoms_in_the_cell": {"Hf": 18, "O": 66, "Ta": 8, "Zr": 5}, "density_g_per_cm3": 8.53, "youngs_modulus_gpa": 135.954, "mean_coordination": 6.323, "mean_bond_length_angstrom": 2.086, "formation_energy_ev_per_atom": -3.515, "static_dielectric_constant": 19.619, "refractive_index": 2.135, "tauc_gap_ev": 4.927, "bulk_modulus_gpa": 123.898, "shear_modulus_gpa": 51.611, "electronic_dielectric_constant": 4.406, "hse06_gap_between_levels_at_gamma_ev": 4.924, "failures": [], "structure_from_the_learned_potential": {"cubic_cell_side_angstrom": 10.648, "positions_angstrom": {"Hf": [[3.299, 2.166, 7.596], [9.498, 4.85, 0.239], [3.881, 10.044, 0.165], [0.349, 6.88, 7.031], [10.146, 9.883, 8.074], [8.99, 2.234, 2.986], [8.708, 7.739, 1.4], [6.046, 5.432, 0.254], [0.538, 0.348, 1.031], [4.107, 7.467, 3.381], [4.879, 7.266, 8.482], [2.982, 10.521, 3.464], [0.332, 1.678, 5.791], [2.813, 9.351, 6.552], [10.44, 9.561, 4.325], [7.977, 2.784, 8.68], [8.037, 7.217, 8.515], [0.41, 6.225, 3.79]], "O": [[6.527, 0.157, 5.901], [10.375, 0.951, 3.839], [9.385, 8.167, 7.263], [7.482, 9.304, 1.222], [3.794, 9.128, 2.033], [10.131, 7.96, 2.995], [2.487, 4.396, 0.883], [8.426, 9.648, 4.251], [10.212, 9.007, 0.698], [7.455, 4.512, 9.739], [3.231, 8.841, 4.606], [6.463, 7.17, 9.996], [1.906, 9.74, 0.237], [1.982, 1.316, 2.319], [9.261, 0.888, 1.439], [4.406, 5.576, 9.611], [1.152, 2.18, 0.276], [9.988, 10.634, 6.259], [2.01, 7.118, 10.643], [10.617, 6.242, 1.469], [7.175, 1.134, 3.119], [5.426, 2.59, 8.348], [5.193, 3.481, 4.682], [1.727, 0.022, 5.173], [7.74, 0.784, 8.187], [0.403, 4.591, 9.622], [5.81, 10.638, 9.724], [9.218, 5.75, 7.525], [2.299, 3.383, 8.784], [6.35, 6.07, 7.59], [7.52, 3.452, 6.824], [5.26, 3.531, 0.826], [7.313, 3.601, 2.871], [1.209, 8.89, 7.701], [2.11, 7.068, 2.793], [3.503, 3.123, 3.012], [10.301, 3.512, 1.951], [9.944, 2.76, 7.532], [4.033, 8.67, 9.512], [8.554, 9.198, 9.275], [4.785, 0.682, 3.873], [7.055, 5.388, 5.18], [4.862, 1.03, 1.277], [7.165, 1.916, 10.468], [10.299, 0.576, 9.64], [5.469, 6.016, 2.341], [3.724, 5.853, 4.622], [3.864, 4.031, 6.718], [0.326, 5.345, 5.694], [1.163, 9.665, 2.669], [0.651, 7.824, 5.221], [9.433, 2.936, 10.037], [9.186, 5.384, 3.868], [7.695, 7.383, 3.13], [6.421, 8.688, 7.777], [9.155, 6.731, 10.104], [1.382, 1.265, 7.742], [3.946, 7.831, 6.855], [3.573, 1.236, 9.666], [5.699, 8.605, 3.963], [4.161, 0.18, 7.215], [1.55, 4.412, 3.624], [1.962, 6.244, 7.937], [2.218, 2.6, 5.667], [9.539, 2.89, 4.91], [7.885, 5.668, 1.353]], "Ta": [[7.223, 5.65, 3.28], [5.245, 2.023, 10.293], [0.516, 2.55, 9.119], [3.274, 4.032, 4.736], [6.115, 10.485, 7.749], [6.66, 10.185, 4.154], [1.688, 3.254, 2.005], [1.134, 7.989, 1.352]], "Zr": [[8.065, 10.64, 10.584], [5.516, 2.427, 2.842], [2.32, 5.394, 9.656], [9.015, 4.612, 5.825], [5.843, 4.446, 6.57]]}}, "structure_relaxed_by_dft": {"cubic_cell_side_angstrom": 10.631, "positions_angstrom": {"Hf": [[3.289, 2.144, 7.591], [9.473, 4.829, 0.238], [3.872, 10.04, 0.153], [0.344, 6.871, 7.029], [10.11, 9.862, 8.064], [8.972, 2.238, 2.981], [8.702, 7.731, 1.388], [6.032, 5.434, 0.267], [0.534, 0.347, 1.039], [4.096, 7.45, 3.375], [4.856, 7.252, 8.455], [2.975, 10.496, 3.463], [0.323, 1.672, 5.773], [2.795, 9.328, 6.538], [10.43, 9.543, 4.322], [7.957, 2.78, 8.659], [8.016, 7.2, 8.509], [0.412, 6.224, 3.786]], "O": [[6.534, 0.117, 5.894], [10.372, 0.953, 3.823], [9.358, 8.154, 7.247], [7.455, 9.308, 1.247], [3.762, 9.101, 2.015], [10.117, 7.949, 2.993], [2.502, 4.385, 0.879], [8.422, 9.64, 4.228], [10.199, 9.003, 0.706], [7.444, 4.509, 9.728], [3.227, 8.824, 4.596], [6.445, 7.165, 9.989], [1.899, 9.738, 0.227], [1.98, 1.309, 2.317], [9.247, 0.898, 1.44], [4.402, 5.562, 9.594], [1.153, 2.179, 0.282], [9.976, 10.609, 6.242], [2.064, 7.105, 0.001], [10.605, 6.255, 1.452], [7.169, 1.144, 3.115], [5.426, 2.576, 8.337], [5.184, 3.465, 4.678], [1.723, 0.017, 5.169], [7.737, 0.774, 8.181], [0.395, 4.579, 9.594], [5.799, 0.002, 9.72], [9.207, 5.737, 7.523], [2.299, 3.369, 8.777], [6.346, 6.062, 7.59], [7.503, 3.456, 6.813], [5.262, 3.532, 0.837], [7.303, 3.6, 2.86], [1.19, 8.865, 7.693], [2.106, 7.058, 2.803], [3.488, 3.11, 3.01], [10.277, 3.524, 1.942], [9.933, 2.763, 7.504], [4.032, 8.694, 9.45], [8.537, 9.173, 9.282], [4.791, 0.666, 3.864], [7.038, 5.394, 5.174], [4.849, 1.027, 1.273], [7.156, 1.924, 10.453], [10.286, 0.581, 9.627], [5.458, 6.012, 2.333], [3.724, 5.841, 4.627], [3.851, 4.005, 6.713], [0.337, 5.339, 5.687], [1.167, 9.649, 2.669], [0.658, 7.818, 5.22], [9.411, 2.923, 10.022], [9.173, 5.383, 3.865], [7.69, 7.384, 3.115], [6.411, 8.665, 7.778], [9.14, 6.718, 10.092], [1.383, 1.249, 7.731], [3.946, 7.816, 6.818], [3.562, 1.229, 9.643], [5.686, 8.579, 3.95], [4.152, 0.179, 7.186], [1.545, 4.412, 3.617], [1.977, 6.243, 7.927], [2.202, 2.588, 5.659], [9.521, 2.889, 4.891], [7.88, 5.653, 1.355]], "Ta": [[7.22, 5.648, 3.278], [5.24, 2.032, 10.274], [0.511, 2.54, 9.106], [3.254, 4.022, 4.736], [6.096, 10.465, 7.741], [6.649, 10.162, 4.13], [1.686, 3.244, 1.998], [1.157, 7.98, 1.342]], "Zr": [[8.049, 10.627, 10.581], [5.507, 2.429, 2.845], [2.317, 5.371, 9.639], [9.007, 4.604, 5.822], [5.824, 4.452, 6.547]]}}, "run_times": ["melt and quench on the learned potential PET-MAD-S 1.6 (with VASP's single points, to correct its pressure), 6 runs (97 to 101 atoms): 3,270 to 6,404 s each on 4 vCPUs (AMD EPYC, Intel Xeon).", "r²SCAN+rVV10 relaxation in VASP, 6 runs (97 to 101 atoms): 345 to 1,127 s each on 16 vCPUs (AMD EPYC, Intel Xeon).", "r²SCAN response to a field in VASP, 4 runs (97 to 101 atoms): 866 to 1,710 s each on 16 vCPUs (AMD EPYC, Intel Xeon).", "r²SCAN+rVV10 force constants in VASP, 4 runs (97 to 101 atoms): 561 to 925 s each on 16 vCPUs (AMD EPYC).", "r²SCAN+rVV10 elastic constants in VASP, 6 runs (97 to 101 atoms): 819 to 1,344 s each on 16 vCPUs (AMD EPYC, Intel Xeon).", "HSE06 levels in VASP, 4 runs (97 to 101 atoms): 314 to 415 s each on 16 vCPUs (AMD EPYC).", "r²SCAN optical spectrum in VASP, 4 runs (97 to 101 atoms): 597 to 856 s each on 16 vCPUs (AMD EPYC, Intel Xeon)."]}